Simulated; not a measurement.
{"formula": "Y4Cu3Ga", "space_group": "Pmm2", "property": "plasma frequency and Fermi velocity", "method": {"name": "r²SCAN", "program": "The DFT code and BoltzTraP2 26.3.1", "known_error": "In our tests on 28 metals, its plasma frequencies missed the measured ones by 13% in the median and were mostly too high, most of all in the magnets Fe and FeSn, at 1.7 and 2.6 times the measured."}, "notes": ["BoltzTraP2 interpolated the bands from 504 irreducible k-points. The sums over the Fermi surface are at 300 K, without spin–orbit coupling. The plasma frequency is Drude's, unscreened. All electrons are taken to have one mean free path λ, which isn't calculated. Correlations that make electrons heavier are left out.", "These are the figures of the magnetic order that is given, and can change much with that order."], "caution": "The crystal's structure or ground state is in some doubt; see the notes after the results.", "structure": {"cell": {"a": 3.783, "b": 4.405, "c": 10.644}, "sites": [["Y", "1a", 0, 0, 0], ["Y", "1b", 0, 0.5, 0.297], ["Y", "1c", 0.5, 0, 0.5081], ["Y", "1d", 0.5, 0.5, 0.7803], ["Cu", "1a", 0, 0, 0.7122], ["Cu", "1b", 0, 0.5, 0.5782], ["Cu", "1c", 0.5, 0, 0.2154], ["Ga", "1d", 0.5, 0.5, 0.0734]], "relaxed_in": "r²SCAN", "starting_structure": "a calculated one from the Alexandria database"}, "values": {"plasma_frequency_eV": 2.74, "rms_fermi_velocity_1e5_m_per_s": 2.94, "resistivity_times_mean_free_path_1e-16_ohm_m2": 21.0, "lowest_plasma_frequency_eV": 1.59, "highest_plasma_frequency_eV": 3.79, "resistivity_times_mean_free_path_along_best_axis_1e-16_ohm_m2": 12.1, "resistivity_times_mean_free_path_along_worst_axis_1e-16_ohm_m2": 52.3, "spin_polarisation_of_current_percent": 10}, "ground_state": {"method": "r²SCAN", "program": "dft", "energy_above_hull_meV_per_atom": 38, "magnetic_order": "ferrimagnetic", "kind_of_order_is_decided_in_this_method": false}, "notes_on_the_results": {"notes": ["The plasma frequency is 3.79 eV along a, 2.37 along b and 1.59 along c, with a root mean square of 2.74.", "The resistivity times λ is 12.1 × 10⁻¹⁶ Ω m² along a, 24.3 along b and 52.3 along c, with a harmonic mean of 21.0.", "The mean plasma frequency is 2.03 eV for the majority spin and 1.84 eV for the minority spin, which add in squares. In these sums the two spins have 0.36 and 0.37 states per eV and atom, with root-mean-square velocities of 3.11 and 2.76 × 10⁵ m/s. With one relaxation time, the current's spin polarisation is 10%, in favour of the majority spin.", "The remaining notes are on the crystal's structure and ground state.", "The magnetic order is undecided, since a rougher run with opposed spins, which are slight within the atomic spheres, ended near or below parallel spins and wasn't followed up. DFT often gives a metal weak moments that the real one lacks, so this one's may not be real."]}, "run_times": {"this_property": ["r²SCAN single point with band energies, 5 runs (8 atoms, 528 k-points, spin-polarised): from 34 s (bands at 210 k-points) to 2.4 min (bands at 320 k-points) on 16 vCPUs, summing to 8.4 min.", "BoltzTraP2, band interpolation and Boltzmann transport, 3 runs (8 atoms, 18 bands): from 7 s (90 irreducible k-points) to 10 s (504 irreducible k-points) on 4 vCPUs (AMD EPYC), summing to 24 s.", "Together these used 2.3 vCPU-hours."]}}